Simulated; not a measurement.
{"material": "PtBi2", "space_group": "Pbca (61)", "method": "Plane-wave PAW DFT in our DFT code, on a perfect, fully ordered crystal, which may really be disordered, or stable only at another pressure or temperature. The main method, r²SCAN, relaxed it at 0 K within its space group, and searched its primitive cell for a lower electronic or magnetic state. Its Fermi surface is in r²SCAN, PBEsol, LAK (the meta-GGA of Lebeda, Aschebrock and Kümmel), HSE06 and r²SCAN with spin–orbit coupling, all from that structure and any moments, with no further search. Spin–orbit coupling is left out unless it's named. The interpolated bands were cut into sheets at a row of energies, for a thermal mean at 295 K, and Chambers's formula was summed over the electrons' semiclassical orbits on them, without magnetic breakdown. Except in any section on phonons, the scattering isn't calculated. Every state is assumed to have either the same mean free path λ or the same relaxation time, whose size then cancels from the weak-field Hall coefficient. In r²SCAN, PBEsol, LAK, HSE06 and r²SCAN with spin–orbit coupling the sheets are the program's coarser ones, since the run with the usual ones failed. The Hall tensors for assumed scattering in r²SCAN, PBEsol, LAK, HSE06 and r²SCAN with spin–orbit coupling, at 295 K, and any bands' parts of them, come instead from further runs, in which our own code summed the weak-field limit of Chambers's formula over the sheets' triangles, with no orbits. Those sheets were cut at the usual accuracy, though in r²SCAN with spin–orbit coupling without the program's optional refinement.", "definitions": "The Hall tensor R is that of E = (R B) × J, and is negative for electrons. Its mean is a third of its trace. The Hall density is 1/|eR|, from that mean, and counts the carriers only for a single round pocket. ρλ is the resistivity times an equal path, and its mean is that of the mean conductivity. The Hall mobility is the size of the mean R over the mean resistivity, so in an anisotropic metal it mixes directions. It's left out where the anisotropy is extreme, or puts it above the mobility for every choice of axes. The ballistic conductance is per area of the named plane. x lies along a, y in the plane of a and b, and z at right angles to both.", "tests": "Our tests, as shares of a Hall tensor's largest component (or of 0.5e-10 m³/C, if that is more), for assumed scattering: in the main method, finer meshes and sheets moved about 4,000 metals' tensors at 0 K by a median 0.3%, about one in 100 by over 10%, and the worst by 56%. Our own sum over the triangles stands in for the orbits where the usual sheets failed, where ρλ differs over tenfold between directions, or where the tensors at 0 and 295 K lie very far apart. In PBEsol, VASP with BoltzTraP2 repeated 131 cells of up to 8 atoms within a median 2.5% for equal paths and 5% for equal times, though a tenth were over about 20% off, and the worst 73%. The finer settings moved the mean transverse magnetoresistance at 100 T nm by a median 0.3% of itself and up to 20%, where it's over 0.001%. HSE06's k-mesh is twice as coarse as the others', and neither it nor the phonons' meshes were tested.", "lab_check": "Our Hall coefficients missed their lab check, which was fixed beforehand for equal paths. In 15 nonmagnetic compounds at room temperature, two of them silicides and none an aluminide, the main method's differed from the measured ones by a median 59%, with one sign wrong, and 5 of 14 elements' signs were wrong too. For equal times the compounds' differed by 57%, with no sign wrong. With the phonons' own scattering they differed by 39%, with no sign wrong, in the 14 that gave a value. Most of the measurements are of films or were read off figures, and three doubtful ones were left out. Other studies of three of our worst misses, which we looked for only afterwards, differ from those used by up to tenfold and lie nearer to ours, so these figures may overstate our errors up to twofold.", "series": ["The Bi–Pt system: Hall coefficients"], "doubts": ["Dispersion may matter to its structure, and was left out, so any weakly bound layers or chains may lie too far apart.", "Some of these results are doubtful; see the notes after them."], "with_the_phonons'_scattering": "Its phonons weren't calculated, so its stability is unchecked too.", "Hall_coefficient_at_295_K_for_assumed_scattering_1e-10_m3_C": {"r²SCAN": {"equal_mean_free_paths": {"field along a": -3.34, "field along b": -10.5, "field along c": -9.0, "mean": -7.6}, "equal_relaxation_times": {"field along a": -10.6, "field along b": -18.9, "field along c": -10.2, "mean": -13.2}}, "PBEsol": {"equal_mean_free_paths": {"field along a": -0.418, "field along b": -7.06, "field along c": -6.69, "mean": -4.72}, "equal_relaxation_times": {"field along a": -4.77, "field along b": -14.0, "field along c": -6.87, "mean": -8.56}}, "LAK": {"equal_mean_free_paths": {"field along a": -6.25, "field along b": -12.6, "field along c": -10.9, "mean": -9.94}, "equal_relaxation_times": {"field along a": -15.6, "field along b": -21.0, "field along c": -13.5, "mean": -16.7}}, "HSE06": {"equal_mean_free_paths": {"field along a": -4.24, "field along b": -10.4, "field along c": -9.63, "mean": -8.08}, "equal_relaxation_times": {"field along a": -11.7, "field along b": -18.2, "field along c": -12.0, "mean": -14.0}}, "r²SCAN with spin–orbit coupling": {"equal_mean_free_paths": {"field along a": -12.6, "field along b": -54.4, "field along c": -27.4, "mean": -31.5}, "equal_relaxation_times": {"field along a": -13.4, "field along b": -82.7, "field along c": -30.5, "mean": -42.2}}}, "its_mean_for_equal_paths": {"sign": "All 5 methods with a value have it negative, though they share that assumption.", "range_across_methods_1e-10_m3_C": 26.8, "as_percent_of_their_mean_size": 220.0}, "from_that_mean": {"r²SCAN": {"sign": "as of electrons", "Hall_density_1e22_per_cm3": 0.821, "Hall_density_per_atom": 0.216, "Hall_mobility_for_each_nm_of_path_cm2_V_s": 1.87}, "PBEsol": {"sign": "as of electrons", "Hall_density_1e22_per_cm3": 1.32, "Hall_density_per_atom": 0.347, "Hall_mobility_for_each_nm_of_path_cm2_V_s": 1.29}, "LAK": {"sign": "as of electrons", "Hall_density_1e22_per_cm3": 0.628, "Hall_density_per_atom": 0.165, "Hall_mobility_for_each_nm_of_path_cm2_V_s": 2.25}, "HSE06": {"sign": "as of electrons", "Hall_density_1e22_per_cm3": 0.772, "Hall_density_per_atom": 0.203, "Hall_mobility_for_each_nm_of_path_cm2_V_s": 1.91}, "r²SCAN with spin–orbit coupling": {"sign": "as of electrons", "Hall_density_1e22_per_cm3": 0.198, "Hall_density_per_atom": 0.0521, "Hall_mobility_for_each_nm_of_path_cm2_V_s": 4.33}}, "by_band_in_r²SCAN_for_equal_paths": {"about": "The bands near the Fermi level, upwards in energy, but for those with next to no part. Two that a screw axis sticks together on a face of the zone count as one.", "bands": [{"percent_of_the_conductivity": 47.8, "part_of_the_mean_Hall_coefficient_1e-10_m3_C": 16.9}, {"percent_of_the_conductivity": 46.8, "part_of_the_mean_Hall_coefficient_1e-10_m3_C": -20.5}, {"percent_of_the_conductivity": 5.4, "part_of_the_mean_Hall_coefficient_1e-10_m3_C": -3.99}]}, "magnetoresistance": {"about": "The rise of the resistivity in a field, in % and to no finer than 0.001, for equal paths. It depends only on the field times the path. A mean is over fields and currents along x, y and z. These values have no lab check.", "transverse_mean": {"r²SCAN": {"100 T nm": 4.7, "1000 T nm": 120.0}, "PBEsol": {"100 T nm": 5.2, "1000 T nm": 120.0}, "LAK": {"100 T nm": 4.3, "1000 T nm": 110.0}, "HSE06": {"100 T nm": 4.6, "1000 T nm": 120.0}, "r²SCAN with spin–orbit coupling": {"100 T nm": 4.3, "1000 T nm": 120.0}}, "longitudinal_mean": {"r²SCAN": {"100 T nm": 2.0, "1000 T nm": 26.0}, "PBEsol": {"100 T nm": 2.4, "1000 T nm": 30.0}, "LAK": {"100 T nm": 1.7, "1000 T nm": 24.0}, "HSE06": {"100 T nm": 1.8, "1000 T nm": 24.0}, "r²SCAN with spin–orbit coupling": {"100 T nm": 1.2, "1000 T nm": 14.0}}, "in_r²SCAN_at_100_T_nm": {"field along x": {"current along x": 1.8, "current along y": 4.7, "current along z": 4.6}, "field along y": {"current along x": 4.6, "current along y": 2.4, "current along z": 6.5}, "field along z": {"current along x": 2.7, "current along y": 4.8, "current along z": 1.8}}}, "Fermi_surface": {"r²SCAN": {"rho_lambda_1e-16_ohm_m2": {"along a": 43.7, "along b": 40.5, "along c": 38.1, "mean": 40.6}, "mean_speed_1e5_m_s": 5.45, "ballistic_conductance_1e15_S_m2": {"(001)": 0.188, "(100)": 0.177, "(010)": 0.184, "(110)": 0.175, "(101)": 0.181, "(011)": 0.19, "(111)": 0.18}}, "PBEsol": {"rho_lambda_1e-16_ohm_m2": {"along a": 38.7, "along b": 36.6, "along c": 34.4, "mean": 36.5}, "mean_speed_1e5_m_s": 5.23, "ballistic_conductance_1e15_S_m2": {"(001)": 0.209, "(100)": 0.199, "(010)": 0.205, "(110)": 0.195, "(101)": 0.203, "(011)": 0.21, "(111)": 0.201}}, "LAK": {"rho_lambda_1e-16_ohm_m2": {"along a": 47.3, "along b": 43.9, "along c": 41.9, "mean": 44.3}, "mean_speed_1e5_m_s": 5.5, "ballistic_conductance_1e15_S_m2": {"(001)": 0.17, "(100)": 0.162, "(010)": 0.17, "(110)": 0.161, "(101)": 0.167, "(011)": 0.175, "(111)": 0.166}}, "HSE06": {"rho_lambda_1e-16_ohm_m2": {"along a": 46.0, "along b": 42.8, "along c": 39.0, "mean": 42.4}, "mean_speed_1e5_m_s": 6.08, "ballistic_conductance_1e15_S_m2": {"(001)": 0.182, "(100)": 0.168, "(010)": 0.175, "(110)": 0.167, "(101)": 0.173, "(011)": 0.181, "(111)": 0.172}}, "r²SCAN with spin–orbit coupling": {"rho_lambda_1e-16_ohm_m2": {"along a": 86.4, "along b": 55.2, "along c": 86.6, "mean": 72.7}, "mean_speed_1e5_m_s": 3.63, "ballistic_conductance_1e15_S_m2": {"(001)": 0.0886, "(100)": 0.0933, "(010)": 0.121, "(110)": 0.106, "(101)": 0.0932, "(011)": 0.118, "(111)": 0.106}}}, "at_0_K": {"Hall_coefficient_1e-10_m3_C": {"r²SCAN": {"equal_mean_free_paths": {"field along a": -5.26, "field along b": -10.9, "field along c": -7.52, "mean": -7.91}, "equal_relaxation_times": {"field along a": -11.3, "field along b": -19.0, "field along c": -11.4, "mean": -13.9}}, "LAK": {"equal_mean_free_paths": {"field along a": -8.72, "field along b": -13.4, "field along c": -12.6, "mean": -11.6}, "equal_relaxation_times": {"field along a": -16.9, "field along b": -21.3, "field along c": -14.8, "mean": -17.7}}, "HSE06": {"equal_mean_free_paths": {"field along a": -6.86, "field along b": -11.3, "field along c": -11.5, "mean": -9.89}, "equal_relaxation_times": {"field along a": -12.2, "field along b": -18.2, "field along c": -13.1, "mean": -14.5}}, "r²SCAN with spin–orbit coupling": {"equal_mean_free_paths": {"field along a": -19.1, "field along b": -67.1, "field along c": -38.4, "mean": -41.5}, "equal_relaxation_times": {"field along a": -15.9, "field along b": -95.7, "field along c": -37.4, "mean": -49.7}}}, "largest_change_of_a_component_with_finer_meshes_and_sheets_in_r²SCAN": {"equal_mean_free_paths": {"1e-10_m3_C": 0.029, "percent_of_the_largest_component": 0.3}, "equal_relaxation_times": {"1e-10_m3_C": 0.057, "percent_of_the_largest_component": 0.3}}}, "copper_calculated_likewise": {"Hall_coefficient_at_295_K_1e-10_m3_C": {"with_the_phonons'_scattering": {"r²SCAN": -0.399, "PBEsol": -0.389, "RPBE": -0.477}, "equal_mean_free_paths": {"r²SCAN": -0.357, "PBEsol": -0.358, "LAK": -0.35, "HSE06": -0.375}, "equal_relaxation_times": {"r²SCAN": -0.452, "PBEsol": -0.453, "LAK": -0.444, "HSE06": -0.472}}, "transverse_magnetoresistance_at_100_T_nm_percent": {"r²SCAN": 0.027, "PBEsol": 0.027, "LAK": 0.027, "HSE06": 0.028}}, "structure_in_r²SCAN": {"conventional_cell": {"lengths_A": [6.7972, 6.8729, 13.5067], "angles_deg": [90.0, 90.0, 90.0]}, "primitive_vectors_A": [[6.7972, 0.0, 0.0], [0.0, 6.8729, 0.0], [0.0, 0.0, 13.5067]], "fractional_sites": [["Pt", 0.0029, 0.166, 0.1295], ["Pt", 0.4971, 0.834, 0.6295], ["Pt", 0.9971, 0.666, 0.3705], ["Pt", 0.5029, 0.334, 0.8705], ["Pt", 0.9971, 0.834, 0.8705], ["Pt", 0.5029, 0.166, 0.3705], ["Pt", 0.0029, 0.334, 0.6295], ["Pt", 0.4971, 0.666, 0.1295], ["Bi", 0.1267, 0.5388, 0.1851], ["Bi", 0.3733, 0.4612, 0.6851], ["Bi", 0.8733, 0.0388, 0.3149], ["Bi", 0.6267, 0.9612, 0.8149], ["Bi", 0.8733, 0.4612, 0.8149], ["Bi", 0.6267, 0.5388, 0.3149], ["Bi", 0.1267, 0.9612, 0.6851], ["Bi", 0.3733, 0.0388, 0.1851], ["Bi", 0.1396, 0.1932, 0.9353], ["Bi", 0.3604, 0.8068, 0.4353], ["Bi", 0.8604, 0.6932, 0.5647], ["Bi", 0.6396, 0.3068, 0.0647], ["Bi", 0.8604, 0.8068, 0.0647], ["Bi", 0.6396, 0.1932, 0.5647], ["Bi", 0.1396, 0.3068, 0.4353], ["Bi", 0.3604, 0.6932, 0.9353]]}, "notes_on_the_results": {"doubts": ["In r²SCAN its bands' parts of the mean Hall coefficient for equal paths nearly cancel, so unequal scattering could change even its sign."]}, "run_times": ["r²SCAN relaxation of the crystal, with a search for lower electronic states, in our DFT code (24 atoms): 534 s on 32 vCPUs (AMD EPYC 9755).", "r²SCAN Fermi sheets at 295 K, with their orbits in a magnetic field, in our DFT code, in which at least one calculation stopped for want of memory: 409 s on 16 vCPUs (Intel Xeon).", "r²SCAN Fermi sheets at 295 K, with their orbits in a magnetic field, in our DFT code (24 atoms): 137 s on 16 vCPUs (Intel Xeon).", "r²SCAN Fermi sheets at 0 K, with their orbits in a magnetic field, in our DFT code, 2 runs (24 atoms): 276 to 449 s each on 16 vCPUs (Intel Xeon).", "PBEsol Fermi sheets at 295 K, with their orbits in a magnetic field, in our DFT code, in which at least one calculation stopped for want of memory: 202 s on 16 vCPUs (AMD EPYC).", "PBEsol Fermi sheets at 295 K, with their orbits in a magnetic field, in our DFT code (24 atoms): 138 s on 16 vCPUs (AMD EPYC).", "LAK Fermi sheets at 295 K, with their orbits in a magnetic field, in our DFT code, in which at least one calculation stopped for want of memory: 315 s on 16 vCPUs (AMD EPYC).", "LAK Fermi sheets at 295 K, with their orbits in a magnetic field, in our DFT code (24 atoms): 165 s on 16 vCPUs (AMD EPYC 9755).", "LAK Fermi sheets at 0 K, with their orbits in a magnetic field, in our DFT code (24 atoms): 87 s on 16 vCPUs (AMD EPYC).", "HSE06 Fermi sheets at 295 K, with their orbits in a magnetic field, in our DFT code, in which at least one calculation stopped for want of memory: 566 s on 16 vCPUs (Intel Xeon).", "HSE06 Fermi sheets at 295 K, with their orbits in a magnetic field, in our DFT code (24 atoms): 148 s on 16 vCPUs (Intel Xeon).", "HSE06 Fermi sheets at 0 K, with their orbits in a magnetic field, in our DFT code (24 atoms): 354 s on 16 vCPUs (Intel Xeon).", "r²SCAN with spin–orbit coupling Fermi sheets at 295 K, with their orbits in a magnetic field, in our DFT code, in which at least one calculation stopped for want of memory, 2 runs: 217 to 543 s each on 16 vCPUs (AMD EPYC, Intel Xeon).", "r²SCAN with spin–orbit coupling Fermi sheets at 295 K, with their orbits in a magnetic field, in our DFT code (24 atoms): 392 s on 32 vCPUs (Intel Xeon).", "r²SCAN with spin–orbit coupling Fermi sheets at 0 K, with their orbits in a magnetic field, in our DFT code, in which at least one calculation stopped for want of memory: 339 s on 16 vCPUs (Intel Xeon).", "r²SCAN with spin–orbit coupling Fermi sheets at 0 K, with their orbits in a magnetic field, in our DFT code (24 atoms): 230 s on 32 vCPUs (AMD EPYC).", "r²SCAN Fermi sheets at 295 K, for the sum over their triangles, in our DFT code (24 atoms): 1,425 s on 16 vCPUs (Intel Xeon).", "PBEsol Fermi sheets at 295 K, for the sum over their triangles, in our DFT code, 2 runs (24 atoms): 285 to 2,773 s each on 16 vCPUs (Intel Xeon).", "LAK Fermi sheets at 295 K, for the sum over their triangles, in our DFT code, 2 runs (24 atoms): 197 to 745 s each on 16 vCPUs (AMD EPYC, Intel Xeon).", "HSE06 Fermi sheets at 295 K, for the sum over their triangles, in our DFT code, 2 runs (24 atoms): 289 to 1,185 s each on 16 vCPUs (AMD EPYC, Intel Xeon).", "r²SCAN with spin–orbit coupling Fermi sheets at 295 K, for the sum over their triangles, in our DFT code, in which at least one calculation stopped for want of memory: 405 s on 16 vCPUs (Intel Xeon).", "r²SCAN with spin–orbit coupling Fermi sheets at 295 K, for the sum over their triangles, in our DFT code (24 atoms): 735 s on 32 vCPUs (Intel Xeon)."]}